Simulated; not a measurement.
{"formula": "K2CdBiH", "space_group": "P2_1/m", "property": "relaxed structure and formation energy", "method": {"name": "r²SCAN+rVV10", "program": "our DFT code"}, "notes": ["The values with spin–orbit coupling rest on a further run, with no atom moved. All the others leave it out. In our tests on six compounds, our DFT code and VASP differed by 0.01 eV per atom on average in the coupling's effect on the formation energy.", "The hull is built from a list of measured and predicted phases of these elements, in the same method. Most of those were relaxed by a learned potential and then loosely by DFT, which in a few left the potential's cell as it was.", "Without spin–orbit coupling, which lowers free atoms of Tl, Pb, Bi and Po, the cohesive energy is too high.", "The formation energy leaves out zero-point energy, which matters with so much hydrogen.", "A label such as K1 counts that element's sites, in the structure's order.", "The formation energy is relative to bcc K, hcp Cd, rhombohedral Bi and H₂ molecules.", "Our list of phases has no other structure of this formula, so none was compared.", "Its two gaps alone don't show whether spin–orbit coupling has inverted the bands.", "Without spin–orbit coupling, the gap in r²SCAN+rVV10 of a compound of Pb, Bi or Po can be far wider than the real one, as it is in PbTe and Bi₂Te₃.", "With spin–orbit coupling a gap in r²SCAN+rVV10 is usually too narrow, unless the bands are inverted, so it needn't be nearer the real one than the gap without."], "caution": "Some of these results are doubtful; see the notes after them.", "values": {"formation_energy_eV_per_atom": -0.375, "energy_above_hull_meV_per_atom": 7, "cohesive_energy_eV_per_atom": 1.99, "band_gap_eV": 0.88, "gap_is_direct": false, "least_direct_gap_eV": 0.94, "density_g_per_cm3": 4.54, "volume_Å3_per_atom": 29.27, "magnetic_order": "none", "formation_energy_with_spin_orbit_eV_per_atom": -0.364, "band_gap_with_spin_orbit_eV": 0.61, "least_direct_gap_with_spin_orbit_eV": 0.66, "dimensions_of_bonding": 3, "is_polar": false, "nearest_neighbours_Å": {"Cd–H": 1.92, "K–H": 2.94, "Cd–Bi": 2.95}, "neighbours": {"K1": "2 H at 3.05 Å (106° apart), 3 Cd (2 at 3.36 and 1 at 3.60 Å) and 3 Bi (1 at 3.57 and 2 at 3.58 Å) [1 more Bi at 3.94 Å]", "K2": "3 H (1 at 2.94 and 2 at 3.20 Å) and 3 Bi (1 at 3.58 and 2 at 3.66 Å)", "Cd": "1 H at 1.92 Å, 3 Bi (2 at 2.95 and 1 at 3.14 Å) and 3 K (2 at 3.36 and 1 at 3.60 Å)", "Bi": "3 Cd (2 at 2.95 and 1 at 3.14 Å) and 6 K (1 at 3.57, 3 at 3.58 and 2 at 3.66 Å) [1 more K at 3.94 Å]", "H": "1 Cd at 1.92 Å and 5 K (1 at 2.94, 2 at 3.05 and 2 at 3.20 Å) [HCdK₅ octahedron, uneven bonds, angles 77 to 106°]"}, "shortest_distances_of_other_pairs_Å": {"Cd–Cd": 3.81, "K–K": 3.89}, "lowest_mixture_of_other_formulas": [{"formula": "KCdBi", "space_group": "Pnma", "share_of_atoms": 0.6, "formation_energy_eV_per_atom": -0.43, "structure_is_by_analogy": true}, {"formula": "KH", "space_group": "Fm-3m", "share_of_atoms": 0.4, "formation_energy_eV_per_atom": -0.309, "structure_is_from": "the Materials Project"}], "energy_above_that_mixture_meV_per_atom": 7}, "structure": {"cell": {"a": 7.487, "b": 4.887, "c": 8.422, "beta": 108.21}, "sites": [["K", "2e", 0.1289, 0.25, 0.3679], ["K", "2e", 0.2479, 0.25, 0.9508], ["Cd", "2e", 0.5839, 0.25, 0.6814], ["Bi", "2e", 0.6392, 0.25, 0.3265], ["H", "2e", 0.8339, 0.25, 0.8368]], "relaxed_in": "r²SCAN+rVV10", "before_relaxation": {"source": "a calculated one from the Alexandria database", "space_group": "P2_1/m", "cell": {"a": 7.366, "b": 4.847, "c": 9.88, "beta": 109.12}, "sites": [["K", "2e", 0.1961, 0.25, 0.4031], ["K", "2e", 0.2214, 0.25, 0.9556], ["Cd", "2e", 0.5645, 0.25, 0.7618], ["Bi", "2e", 0.6644, 0.25, 0.2942], ["H", "2e", 0.8324, 0.25, 0.8392]]}}, "notes_on_the_results": {"notes": ["DFT reaches this structure both by itself and after a learned potential has taken the relaxation's first steps. No distortion of lower symmetry was looked for, except any that an order of spins or orbitals brings, so the crystal may be unstable against one.", "The crystal's relaxation moved far from the starting structure.", "No moments survive from a start with parallel spins.", "The band gap is indirect, from the zone-boundary point k = (0, 0, 0.5) to the zone-boundary point k = (0.5, 0, 0). The least direct gap lies at the zone-boundary point k = (0.5, 0, 0). Here k is in the reciprocal axes of the conventional cell."], "on_the_method": {"known_error": "On compounds with a large volume per atom in our tests, it missed measured formation enthalpies by 0.06 eV per atom and volumes by 1.7% on average. Its competing phases and elements may have used any of our builds. Put on one zero, their energies agreed within 0.13 meV per atom in nine of ten, but about one magnetic run in fifty ended in another state."}}, "run_times": {"relaxation_and_ground_state": ["The learned potential PET-MAD, first guess at the structure, which DFT may not use (10 atoms): 16 s on 4 vCPUs (AMD EPYC).", "Our DFT code, r²SCAN+rVV10 single point, 3 runs (10 atoms): from 13 s (50 k-points) to 17 s (36 k-points, spin-polarised) on 4 vCPUs (Intel Xeon), summing to 46 s.", "Our DFT code, r²SCAN+rVV10 single point, 2 runs (10 atoms): 4 s (140 k-points) and 5 s (192 k-points) on 16 vCPUs (AMD EPYC).", "Our DFT code, r²SCAN+rVV10 relaxation, 2 runs (10 atoms): 4 s (60 k-points, 3 steps) and 7 s (36 k-points, 8 steps) on 16 vCPUs (AMD EPYC).", "Our DFT code, r²SCAN+rVV10 relaxation, 2 runs (10 atoms, 24 k-points): 18 s (3 steps) and 31 s (11 steps) on 4 vCPUs (Intel Xeon).", "Our DFT code, r²SCAN+rVV10 single point with band energies, 2 runs (10 atoms, 80 k-points): 8 s (bands at 38 k-points) and 11 s (bands at 147 k-points) on 16 vCPUs (Intel Xeon).", "Our DFT code, r²SCAN+rVV10 single point with band energies, 2 runs (10 atoms, 80 k-points, bands at 20 k-points): 16 to 17 s each on 4 vCPUs (Intel Xeon).", "Our DFT code, r²SCAN+rVV10+SOC single point with band energies, 2 runs (10 atoms, 50 k-points): 6 s (bands at 13 k-points) and 12 s (with a search for the band edges over many further k-points) on 16 vCPUs.", "Together these used 25 vCPU-minutes."]}}